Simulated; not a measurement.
{"guest": "O", "face": "CoSi₂(110)", "about": "O on the face and between the atoms under it. That bears on whether it gathers at the face of a growing film of CoSi2, or is buried in it. The face was cut from the crystal with a = 5.35 Å, with Co and Si outermost.", "coverage": "1 O atom in the cell, or 1.2 on each nm²", "method": "Plane-wave PAW DFT in VASP 6.6.1, with its usual datasets at 450 eV. rev-vdW-DF2 made the structures, from the proposals of the learned potential PET-MAD. RPBE, BEEF-vdW and r²SCAN+rVV10 are single points on those, with all lengths scaled to each one's own lattice. The face is an ideal one, in a small cell with no other defect, and energies are electronic unless they say otherwise. The slab is Co24Si48, 9.5 Å thick with its lowest 24 atoms held, in a cell of 0.81 nm² by 23 Å. Its k-mesh is 2×2 shifted for structures and 4×4 shifted for energies, which are extrapolated from a Gaussian smearing of 0.2 eV, and have a dipole correction. The slab's runs have no spin, and each state was tested for a magnet from one start in rev-vdW-DF2. Against rev-vdW-DF2's, lengths are +0.7% in RPBE, +0.2% in BEEF-vdW, -0.7% in r²SCAN+rVV10. A depth is measured from the surface that a ball of radius 4 Å traces as it rolls over the film's nuclei. An atom is on the face where that is negative, shallow down to 2.15 Å, and deep from there to 4.3 Å.", "search": "PET-MAD relaxed 201 starts of the atom, on the face and under it, and found 20 minima that leave the other atoms on their sites. DFT relaxed the lowest few of each zone, and also started in up to three shallow holes where PET-MAD has no minimum. A zone's state is the lowest that ended there. Any structure in which whole planes of the film had slid was set aside, even if lower, since these values are for the unfaulted film. PET-MAD then tried 96 bands between near minima, and 48 pushes of the atom. A top is the highest saddle that DFT converged on the lowest route that was found between two states, and was followed down on both sides. A route may begin at any site on the face whose depth is less than −0.8 Å, since moves along the face are taken to be easier. A lower state or route may exist, and a hop this near the face needn't have the bulk's barrier.", "known_errors": ["Our check against measurements, mostly quoted ones, had only lone atoms in pure metals, with no halogen and only two on a lattice site. It added the interstitials' zero-point energies. For the deepest H's energy against the enthalpy of solution in the bulk, in 14 cases (H), rev-vdW-DF2 was off by a mean 0.11 eV (24% of their mean size), and by 21% in the changes between them, which met our mark. The first figure is 42% in RPBE, 52% in BEEF-vdW and 23% in r²SCAN+rVV10. For the face's state against the deepest, beside the enthalpy of segregation, in 15 cases (C, S, Si and H), rev-vdW-DF2 was off by a mean 0.29 eV (23% of their mean size), and by 56% in the changes between them, which missed our mark. The first figure is 25% in RPBE, 25% in BEEF-vdW and 30% in r²SCAN+rVV10. Those on a lattice site were off by 0.70 eV (50%) and 0.75 eV (79%), against measurements that we had marked beforehand as weak.", "For the barriers against measured ones, most of which are of diffusion in the bulk and were set beside the inner hop's, in 15 cases (C, H, N and O), rev-vdW-DF2 was off by a mean 0.24 eV (18% of their mean size), and by 34% in the changes between them, which missed our mark. The first figure is 17% in RPBE, 19% in BEEF-vdW and 19% in r²SCAN+rVV10.", "In random samples, the differences between a case's states and tops moved by a mean 0.01 eV (1% of their mean size) and at most 0.10 eV, in 174 cases, with two more k-points each way in rev-vdW-DF2. Lone atoms' formation energies then moved by a mean 0.01 eV (1% of their mean size) and at most 0.14 eV, in 171 cases. The Bader charges' grid wasn't tested.", "Our DFT code, a second code with its own datasets, differed on the energies between states and tops by a mean 0.02 eV (1% of their mean size) and at most 0.14 eV, in 122 cases, and in r²SCAN+rVV10 by a mean 0.02 eV (1% of their mean size) and at most 0.15 eV, in 122 cases. It didn't repeat the formation energies.", "On lattice sites, a larger slab moved those differences in rev-vdW-DF2 by a mean 0.11 eV (13% of their mean size) and at most 0.53 eV, in 18 cases, and the formation energies by a mean 0.09 eV (5% of their mean size) and at most 0.59 eV, in 20 cases.", "Between the atoms, a larger slab moved those differences in rev-vdW-DF2 by a mean 0.08 eV (4% of their mean size) and at most 0.37 eV, in 9 cases, and the formation energies by a mean 0.05 eV (4% of their mean size) and at most 0.20 eV, in 9 cases.", "With three times the starts, on the same potential, 1 of 119 states and 1 of 15 tops were new or over 0.05 eV lower."], "states": {"on the face": {"formation_energy_eV": {"from": "H2O less H2, in the gas", "rev-vdW-DF2": -1.24, "RPBE": -0.96, "BEEF-vdW": -1.21, "r²SCAN+rVV10": -1.3, "range": "0.34 eV, 29% of their mean size", "signs": "agree"}, "in_rev-vdW-DF2": {"depth_Å": -1.28, "height_over_the_clean_face's_outermost_atoms_Å": 1.06, "nearest_neighbours_Å": {"Si": [1.7, 1.7]}, "bader_charge_e": -1.56, "largest_move_of_a_film_atom_Å": 0.06, "strain_energy_of_the_film_without_its_guests_on_the_structures_mesh_eV": 0.06, "wavenumbers_cm-1": "208 557 576", "it_and_its_neighbours_Å": "O 0.00 0.00 1.06; Si -0.76 -1.08 -0.01; Si 0.77 1.08 -0.01"}}, "shallow": {"formation_energy_eV": {"from": "H2O less H2, in the gas", "rev-vdW-DF2": 1.3, "RPBE": 1.83, "BEEF-vdW": 1.52, "r²SCAN+rVV10": 1.41, "range": "0.53 eV, 35% of their mean size", "signs": "agree"}, "energy_over_that_on_the_face_eV": {"rev-vdW-DF2": 2.54, "RPBE": 2.79, "BEEF-vdW": 2.73, "r²SCAN+rVV10": 2.72, "range": "0.25 eV, 9% of their mean size", "signs": "agree"}, "in_rev-vdW-DF2": {"depth_Å": 1.25, "height_over_the_clean_face's_outermost_atoms_Å": -1.98, "nearest_neighbours_Å": {"Si": [1.69, 1.69], "Co": [1.95, 2.1]}, "bader_charge_e": -1.55, "largest_move_of_a_film_atom_Å": 0.38, "strain_energy_of_the_film_without_its_guests_on_the_structures_mesh_eV": 1.35, "wavenumbers_cm-1": "194 456 741", "it_and_its_neighbours_Å": "O 0.00 0.00 -1.98; Si -0.66 -1.55 -1.82; Si 1.24 1.14 -1.82; Co -1.59 1.12 -1.84; Co 1.71 -1.21 -1.95"}}, "deep": {"formation_energy_eV": {"from": "H2O less H2, in the gas", "rev-vdW-DF2": 1.16, "RPBE": 1.65, "BEEF-vdW": 1.34, "r²SCAN+rVV10": 1.35, "range": "0.49 eV, 36% of their mean size", "signs": "agree"}, "energy_over_that_on_the_face_eV": {"rev-vdW-DF2": 2.41, "RPBE": 2.6, "BEEF-vdW": 2.54, "r²SCAN+rVV10": 2.66, "range": "0.25 eV, 10% of their mean size", "signs": "agree"}, "in_rev-vdW-DF2": {"depth_Å": 2.26, "height_over_the_clean_face's_outermost_atoms_Å": -2.2, "nearest_neighbours_Å": {"Si": [1.69, 1.69], "Co": [1.87]}, "bader_charge_e": -1.55, "largest_move_of_a_film_atom_Å": 0.55, "strain_energy_of_the_film_without_its_guests_on_the_structures_mesh_eV": 1.75, "wavenumbers_cm-1": "216 672 715", "it_and_its_neighbours_Å": "O 0.00 0.00 -2.20; Si -0.83 -1.19 -1.34; Si 0.84 1.19 -1.34; Co 0.00 0.00 -4.08"}}}, "barriers": {"rates": "By transition-state theory for one atom, at kT/h over the highest in free energy of the top and the two states, with no tunnelling or count of equivalent paths. Only that atom vibrates, harmonically and as in rev-vdW-DF2, with modes under 50 cm⁻¹ raised to that. At a top it has the two modes across its own motion.", "°C": [200, 300, 400], "from the face to the shallow state": {"route": "PET-MAD's route has 3 saddles, of which DFT tried the highest 1. DFT tried the tops of 3 routes.", "inward": {"barrier_eV": {"rev-vdW-DF2": 3.23, "RPBE": 3.48, "BEEF-vdW": 3.42, "r²SCAN+rVV10": 3.62, "range": "0.39 eV, 11% of their mean size"}, "rev-vdW-DF2_zero_point_change_to_the_top_eV": -0.02, "rev-vdW-DF2_prefactor_at_300_°C_per_s": "5.5e+12", "log10_rate_constant_per_s": {"rev-vdW-DF2": [-21.5, -15.5, -11.3], "RPBE": [-24.2, -17.7, -13.2], "BEEF-vdW": [-23.6, -17.2, -12.8]}}, "outward": {"barrier_eV": {"rev-vdW-DF2": 0.69, "RPBE": 0.69, "BEEF-vdW": 0.7}, "rev-vdW-DF2_zero_point_change_to_the_top_eV": -0.02, "rev-vdW-DF2_prefactor_at_300_°C_per_s": "5.2e+12", "log10_rate_constant_per_s": {"rev-vdW-DF2": [5.5, 6.8, 7.7], "RPBE": [5.5, 6.8, 7.7], "BEEF-vdW": [5.5, 6.8, 7.7]}}, "top_in_rev-vdW-DF2": {"depth_Å": 0.84, "height_over_the_clean_face's_outermost_atoms_Å": -1.24, "nearest_neighbours_Å": {"Si": [1.71, 1.95, 2.0], "Co": [1.86]}, "bader_charge_e": -1.57, "largest_move_of_a_film_atom_Å": 0.65, "strain_energy_of_the_film_without_its_guests_on_the_structures_mesh_eV": 1.98, "wavenumbers_cm-1": "384 701", "it_and_its_neighbours_Å": "O 0.00 0.00 -1.24; Si 0.25 -1.61 -1.78; Co -0.96 1.39 -2.02; Si -1.25 -0.01 0.25; Si 1.58 1.11 -1.76"}, "minima_on_its_two_sides_in_rev-vdW-DF2": {"outer": {"is": "on the face", "depth_Å": -0.01, "eV_against_the_top_on_the_structures_mesh": -1.49}, "inner": {"is": "shallow", "depth_Å": 1.25, "eV_against_the_top_on_the_structures_mesh": -0.66}}}, "from the shallow state to the deep state": {"route": "PET-MAD's route has 8 saddles, of which DFT tried the highest 6.", "inward": {"no_single_barrier_or_rate": "In rev-vdW-DF2 on the structures' mesh, the route passes a minimum 2.70 eV under this state, at a depth of -1.3 Å, from which it has to climb 3.10 eV. That minimum would hold the atom, and the top's height wouldn't give the time that this way takes.", "top_over_this_state_eV": {"rev-vdW-DF2": 0.67, "RPBE": 0.69, "BEEF-vdW": 0.69, "r²SCAN+rVV10": 0.76, "range": "0.09 eV, 13% of their mean size"}}, "outward": {"no_single_barrier_or_rate": "In rev-vdW-DF2 on the structures' mesh, the route passes a minimum 2.44 eV under this state, at a depth of -1.3 Å, from which it has to climb 3.39 eV. That minimum would hold the atom, and the top's height wouldn't give the time that this way takes.", "top_over_this_state_eV": {"rev-vdW-DF2": 0.8, "RPBE": 0.87, "BEEF-vdW": 0.88, "r²SCAN+rVV10": 0.83, "range": "0.08 eV, 9% of their mean size"}}, "top_in_rev-vdW-DF2": {"depth_Å": 1.79, "height_over_the_clean_face's_outermost_atoms_Å": -2.16, "nearest_neighbours_Å": {"Si": [1.78, 1.88, 2.16], "Co": [1.96]}, "bader_charge_e": -1.55, "largest_move_of_a_film_atom_Å": 1.27, "strain_energy_of_the_film_without_its_guests_on_the_structures_mesh_eV": 2.36, "wavenumbers_cm-1": "365 518", "it_and_its_neighbours_Å": "O 0.00 0.00 -2.16; Si 0.27 -1.73 -1.84; Si 1.74 0.67 -1.94; Co -0.47 1.33 -0.80; Si -1.32 -0.39 -3.83"}, "minima_on_its_two_sides_in_rev-vdW-DF2": {"outer": {"is": "shallow", "depth_Å": 1.54, "eV_against_the_top_on_the_structures_mesh": -0.06}, "inner": {"is": "shallow", "depth_Å": 2.07, "eV_against_the_top_on_the_structures_mesh": -0.59}}}}, "doubts": ["Some of these results are doubtful; see the notes after them."], "notes_on_the_results": {"doubts": ["The top before the shallow state may be too high, as another route couldn't be settled in DFT. Its proposed saddle didn't converge."]}, "run_times": ["rev-vdW-DF2 single points on a crystal at several volumes in VASP (3 atoms): 390 s on 16 vCPUs (AMD EPYC).", "RPBE single points on a crystal at several volumes in VASP (3 atoms): 37 s on 16 vCPUs (AMD EPYC).", "BEEF-vdW single points on a crystal at several volumes in VASP (3 atoms): 445 s on 16 vCPUs (AMD EPYC).", "r²SCAN+rVV10 single points on a crystal at several volumes in VASP (3 atoms): 148 s on 16 vCPUs (AMD EPYC).", "a search with the learned potential PET-MAD, 6 runs (72 to 73 atoms): 22 to 5,778 s each on 16 vCPUs (AMD EPYC, Intel Xeon).", "rev-vdW-DF2 relaxation of a slab in VASP, with the learned potential PET-MAD choosing the steps, 12 runs (72 to 73 atoms): 336 to 1,679 s each on 16 vCPUs (AMD EPYC, Intel Xeon).", "rev-vdW-DF2 single point on a slab in VASP, with Bader's charges by critic2, 9 runs (72 to 73 atoms): 470 to 736 s each on 16 vCPUs (AMD EPYC, Intel Xeon).", "RPBE, BEEF-vdW and r²SCAN+rVV10 single points on a slab in VASP, 7 runs (72 to 73 atoms): 2,186 to 4,565 s each on 16 vCPUs (AMD EPYC, Intel Xeon).", "rev-vdW-DF2 test for spin in VASP (72 atoms): 1,066 s on 16 vCPUs (AMD EPYC).", "rev-vdW-DF2 test for spin, force constants of a guest, and single point without it in VASP, 7 runs (73 atoms): 930 to 1,260 s each on 16 vCPUs (AMD EPYC, Intel Xeon).", "rev-vdW-DF2 search for a saddle in VASP, with the learned potential PET-MAD choosing the steps, 12 runs (73 atoms): 671 to 1,328 s each on 16 vCPUs (AMD EPYC, Intel Xeon).", "rev-vdW-DF2 band between two minima in VASP, with the learned potential PET-MAD choosing the steps, 5 runs (73 atoms): 476 to 2,075 s each on 32 vCPUs (AMD EPYC, Intel Xeon).", "rev-vdW-DF2 relaxations from a saddle's two sides in VASP, with the learned potential PET-MAD choosing the steps, 4 runs (73 atoms): 1,094 to 2,123 s each on 16 vCPUs (AMD EPYC, Intel Xeon).", "rev-vdW-DF2 relaxation of a molecule, and its single points in four functionals, in VASP, 2 runs (2 to 3 atoms): 132 to 209 s each on 16 vCPUs (AMD EPYC)."]}